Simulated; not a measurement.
{"formula": "C5H12MnN2O9", "space_group": "P-1", "property": "electric field gradients and quadrupole couplings", "method": {"name": "r²SCAN+U+rVV10 (U = 1.7 eV on Mn)", "program": "dft", "known_error": "In our tests on 74 crystals, none a known magnet or with a U, 83 quadrupole couplings lay typically 10% from the measured ones, but small ones can be far off, and in four salts with nearly degenerate d orbitals Fe's Mössbauer splittings were mostly 1.6 to 3 times too large."}, "notes": ["The gradients are for atoms at rest. Vzz is the tensor's principal value of largest size. A coupling is the size of eQVzz/h, for the isotope's tabulated quadrupole moment Q (Stone, IAEA, INDC(NDS)-0833, 2021). A site's number counts its element's sites in the structure's order.", "The gradients are those of the magnetic state, whose order, uneven filling of the orbitals or slight distortion can give a site a gradient or an asymmetry that the structure's symmetry forbids. Where it makes a site's atoms differ, the largest is given. An NQR line leaves out the hyperfine field of that order, which would split it.", "Our tests had no ²H, and no ¹⁴N in a molecule. Where water or a CH₃, NH₃ or NH₄ group turns, a measured coupling is an average, and can be far smaller.", "The remaining notes are on the crystal's structure and ground state.", "In our tests on oxides of divalent Mn or Ni, the gap in r²SCAN with a U was mostly too narrow, by up to 1.8 eV.", "r²SCAN+U+rVV10 can choose the wrong magnetic order, or give one to a crystal that really has none."], "caution": "Some of these results are doubtful; see the notes after them.", "structure": {"cell": {"a": 7.214, "b": 7.044, "c": 11.92, "alpha": 104.99, "beta": 92.92, "gamma": 112.78}, "sites": [["N", "2i", 0.2004, 0.2746, 0.6711], ["N", "2i", 0.2369, 0.3182, 0.5712], ["H", "2i", 0.0762, 0.7269, 0.8138], ["H", "2i", 0.1478, 0.6848, 0.9294], ["H", "2i", 0.2621, 0.8564, 0.4535], ["H", "2i", 0.2437, 0.4262, 0.9364], ["H", "2i", 0.3229, 0.2937, 0.729], ["H", "2i", 0.3453, 0.5861, 0.0615], ["H", "2i", 0.3502, 0.0991, 0.1281], ["H", "2i", 0.3297, 0.5198, 0.2403], ["H", "2i", 0.3258, 0.7714, 0.6172], ["H", "2i", 0.3752, 0.7514, 0.2344], ["H", "2i", 0.4523, 0.2645, 0.0556], ["H", "2i", 0.4363, 0.1096, 0.3475], ["Mn", "1a", 0, 0, 0], ["Mn", "1h", 0.5, 0.5, 0.5], ["C", "2i", -0.0013, 0.1999, 0.6765], ["C", "2i", 0.0557, 0.2719, 0.5091], ["C", "2i", 0.0569, 0.3081, 0.3914], ["C", "2i", 0.0795, 0.8651, 0.2215], ["C", "2i", 0.1006, 0.8046, 0.4276], ["O", "2i", 0.0496, 0.1517, 0.8602], ["O", "2i", 0.0475, 0.7231, 0.8934], ["O", "2i", 0.1096, 0.7423, 0.6717], ["O", "2i", 0.231, 0.3879, 0.3624], ["O", "2i", 0.2697, 0.9343, 0.223], ["O", "2i", 0.3181, 0.5796, 0.9785], ["O", "2i", 0.3232, 0.1726, 0.0744], ["O", "2i", 0.4229, 0.6364, 0.2137], ["O", "2i", 0.4544, 0.7882, 0.5865]], "relaxed_in": "r²SCAN+U+rVV10 (U = 1.7 eV on Mn)", "starting_structure": "a measured one from the Crystallography Open Database"}, "values": {"sites": {"N1": {"Vzz_1e21_V_per_m2": 5.35, "asymmetry": 0.62, "isotope": "14N", "quadrupole_coupling_size_MHz": 2.64, "highest_NQR_line_MHz": 2.39}, "N2": {"Vzz_1e21_V_per_m2": -7.52, "asymmetry": 0.79, "isotope": "14N", "quadrupole_coupling_size_MHz": 3.72, "highest_NQR_line_MHz": 3.53}, "H1": {"Vzz_1e21_V_per_m2": 3.18, "asymmetry": 0.14, "isotope": "2H", "quadrupole_coupling_size_MHz": 0.22, "highest_NQR_line_MHz": 0.173}, "H2": {"Vzz_1e21_V_per_m2": 3.42, "asymmetry": 0.12, "isotope": "2H", "quadrupole_coupling_size_MHz": 0.236, "highest_NQR_line_MHz": 0.185}, "H3": {"Vzz_1e21_V_per_m2": 2.86, "asymmetry": 0.06, "isotope": "2H", "quadrupole_coupling_size_MHz": 0.198, "highest_NQR_line_MHz": 0.151}, "H4": {"Vzz_1e21_V_per_m2": 3.7, "asymmetry": 0.12, "isotope": "2H", "quadrupole_coupling_size_MHz": 0.255, "highest_NQR_line_MHz": 0.199}, "H5": {"Vzz_1e21_V_per_m2": 2.53, "asymmetry": 0.15, "isotope": "2H", "quadrupole_coupling_size_MHz": 0.175, "highest_NQR_line_MHz": 0.138}, "H6": {"Vzz_1e21_V_per_m2": 3.27, "asymmetry": 0.13, "isotope": "2H", "quadrupole_coupling_size_MHz": 0.226, "highest_NQR_line_MHz": 0.177}, "H7": {"Vzz_1e21_V_per_m2": 3.62, "asymmetry": 0.13, "isotope": "2H", "quadrupole_coupling_size_MHz": 0.25, "highest_NQR_line_MHz": 0.196}, "H8": {"Vzz_1e21_V_per_m2": 3.63, "asymmetry": 0.11, "isotope": "2H", "quadrupole_coupling_size_MHz": 0.251, "highest_NQR_line_MHz": 0.195}, "H9": {"Vzz_1e21_V_per_m2": 2.99, "asymmetry": 0.14, "isotope": "2H", "quadrupole_coupling_size_MHz": 0.206, "highest_NQR_line_MHz": 0.162}, "H10": {"Vzz_1e21_V_per_m2": 3.52, "asymmetry": 0.12, "isotope": "2H", "quadrupole_coupling_size_MHz": 0.244, "highest_NQR_line_MHz": 0.19}, "H11": {"Vzz_1e21_V_per_m2": 3.25, "asymmetry": 0.14, "isotope": "2H", "quadrupole_coupling_size_MHz": 0.225, "highest_NQR_line_MHz": 0.176}, "H12": {"Vzz_1e21_V_per_m2": 3.35, "asymmetry": 0.13, "isotope": "2H", "quadrupole_coupling_size_MHz": 0.231, "highest_NQR_line_MHz": 0.181}, "Mn1": {"Vzz_1e21_V_per_m2": -1.13, "asymmetry": 0.91, "Vzz_axis": "at 77° to its shortest bond (to O)", "isotope": "55Mn", "quadrupole_coupling_size_MHz": 9.01, "highest_NQR_line_MHz": 2.42}, "Mn2": {"Vzz_1e21_V_per_m2": 3.59, "asymmetry": 0.83, "Vzz_axis": "at 81° to its shortest bond (to O)", "isotope": "55Mn", "quadrupole_coupling_size_MHz": 28.6, "highest_NQR_line_MHz": 7.79}, "C1": {"Vzz_1e21_V_per_m2": -2.08, "asymmetry": 0.27}, "C2": {"Vzz_1e21_V_per_m2": -1.62, "asymmetry": 0.42}, "C3": {"Vzz_1e21_V_per_m2": 3.46, "asymmetry": 0.21}, "C4": {"Vzz_1e21_V_per_m2": 3.5, "asymmetry": 0.25}, "C5": {"Vzz_1e21_V_per_m2": 2.33, "asymmetry": 0.45}, "O1": {"Vzz_1e21_V_per_m2": -12.4, "asymmetry": 0.68, "isotope": "17O", "quadrupole_coupling_size_MHz": 7.65, "highest_NQR_line_MHz": 2.13}, "O2": {"Vzz_1e21_V_per_m2": -12.9, "asymmetry": 0.78, "isotope": "17O", "quadrupole_coupling_size_MHz": 8.01, "highest_NQR_line_MHz": 2.2}, "O3": {"Vzz_1e21_V_per_m2": -11.9, "asymmetry": 0.64, "isotope": "17O", "quadrupole_coupling_size_MHz": 7.34, "highest_NQR_line_MHz": 2.06}, "O4": {"Vzz_1e21_V_per_m2": -11.3, "asymmetry": 0.84, "isotope": "17O", "quadrupole_coupling_size_MHz": 6.98, "highest_NQR_line_MHz": 1.89}, "O5": {"Vzz_1e21_V_per_m2": -12.3, "asymmetry": 0.68, "isotope": "17O", "quadrupole_coupling_size_MHz": 7.61, "highest_NQR_line_MHz": 2.12}, "O6": {"Vzz_1e21_V_per_m2": -13.0, "asymmetry": 0.8, "isotope": "17O", "quadrupole_coupling_size_MHz": 8.07, "highest_NQR_line_MHz": 2.21}, "O7": {"Vzz_1e21_V_per_m2": -14.2, "asymmetry": 0.69, "isotope": "17O", "quadrupole_coupling_size_MHz": 8.79, "highest_NQR_line_MHz": 2.45}, "O8": {"Vzz_1e21_V_per_m2": -12.7, "asymmetry": 0.85, "isotope": "17O", "quadrupole_coupling_size_MHz": 7.88, "highest_NQR_line_MHz": 2.14}, "O9": {"Vzz_1e21_V_per_m2": -12.5, "asymmetry": 0.75, "isotope": "17O", "quadrupole_coupling_size_MHz": 7.73, "highest_NQR_line_MHz": 2.13}}}, "ground_state": {"method": "r²SCAN+U+rVV10", "program": "dft", "energy_above_hull_meV_per_atom": 111, "magnetic_order": "ferrimagnetic", "kind_of_order_is_decided_in_this_method": false}, "notes_on_the_results": {"notes": ["By Löwdin's projections, Mn1's d orbitals hold 5.18 electrons, and dxy + dx²−y² − (dxz + dyz)/2 − dz² is −0.01, with z along the axis of Vzz; Mn2's d orbitals hold 5.19 electrons, and dxy + dx²−y² − (dxz + dyz)/2 − dz² is +0.02, with z along the axis of Vzz. These counts move charge from anions to cations, so they compare only between sites with like neighbours, and to about 0.03 electron. A positive imbalance makes Vzz more positive, but uneven p orbitals, which aren't counted, often outweigh it.", "Where the asymmetry is near 1, Vzz's sign and axis say little.", "The remaining notes are on the crystal's structure and ground state.", "Its volume ends 7% smaller than in the measured structure from which it began. The calculation leaves out thermal and zero-point expansion.", "The magnetic order is undecided, since the lowest states are too close to rank with confidence. Its opposed Mn moments are equal, as in an antiferromagnet, and it counts as ferrimagnetic only because no symmetry relates their sites."]}, "run_times": {"this_property": ["r²SCAN+U+rVV10 single point with electric field gradients (58 atoms, 96 k-points, spin-polarised): 2.1 min on 16 vCPUs (AMD EPYC).", "r²SCAN+U+rVV10 single point (58 atoms, 96 k-points, spin-polarised): 2.9 min on 16 vCPUs (AMD EPYC).", "Together these used 79 vCPU-minutes."]}}